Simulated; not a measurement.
{"material": "amorphous Sn₆₃In₂₉Ga₈ oxide", "nominal_atomic_percent": {"Ga": 2.84, "In": 10.3, "O": 64.48, "Sn": 22.38}, "how_its_cells_were_made": "The learned potential PET-MAD-S 1.6 cooled 6 melts of about 101 atoms (starting temperature 3400 to 4000 K) at 74 to 240 K/ps, with its pressure corrected to DFT's, to 45% of their starting temperature, and then to 300 K in a few ps. VASP, in r²SCAN+rVV10 without spin, then relaxed each glass's atoms and volume at 0 K. Springs kept the hot anions from pairing. So fast a quench leaves more disorder than a real glass has, and the composition may really crystallise or unmix.", "cell": "Number 1 of 6. One cell's values scatter about the glass's.", "atoms_in_the_cell": {"Ga": 3, "In": 11, "O": 67, "Sn": 23}, "structure": {"method": "A learned potential's quench, last relaxed in r²SCAN+rVV10 by our DFT code.", "cubic_cell_side_angstrom": 10.899, "positions_angstrom": {"Ga": [[3.6, 7.38, 6.15], [0.8, 7.2, 7.37], [4.09, 9.25, 0.26]], "In": [[4.49, 1.72, 2.2], [9.62, 8.09, 10.0], [6.25, 6.65, 4.68], [9.15, 8.69, 5.96], [5.31, 6.44, 9.63], [5.7, 3.83, 6.61], [6.01, 9.08, 8.04], [6.31, 10.25, 4.7], [3.73, 1.34, 6.15], [9.7, 4.28, 5.02], [10.16, 3.92, 8.64]], "O": [[8.22, 7.36, 0.48], [8.78, 10.12, 9.54], [1.23, 8.12, 9.09], [2.2, 5.99, 6.41], [3.44, 7.88, 4.32], [10.03, 7.9, 2.51], [0.82, 5.57, 8.66], [1.21, 9.05, 3.22], [6.1, 0.76, 3.15], [5.98, 3.27, 2.35], [7.59, 1.07, 5.37], [7.95, 2.08, 10.72], [1.06, 3.83, 4.77], [8.72, 2.15, 3.1], [5.34, 2.33, 5.31], [3.09, 2.08, 0.74], [4.31, 8.56, 9.24], [10.72, 3.28, 10.57], [3.01, 10.56, 10.38], [9.72, 7.6, 7.96], [7.53, 2.68, 7.64], [10.05, 2.27, 5.58], [2.38, 5.17, 0.7], [6.3, 5.16, 8.01], [0.52, 3.02, 2.11], [10.22, 0.86, 0.87], [7.47, 6.4, 2.71], [0.01, 9.44, 0.23], [2.82, 7.77, 0.58], [8.19, 10.05, 1.47], [8.46, 4.4, 1.36], [0.09, 0.55, 3.36], [4.28, 10.45, 5.21], [3.38, 5.89, 9.04], [2.48, 3.01, 9.46], [3.43, 3.48, 6.54], [5.29, 7.94, 6.45], [5.91, 4.66, 10.71], [7.38, 9.8, 6.59], [0.99, 0.04, 8.5], [3.25, 3.13, 3.51], [9.83, 10.76, 6.48], [5.14, 2.8, 8.78], [5.4, 1.11, 0.27], [0.03, 7.59, 5.65], [5.42, 6.97, 0.93], [9.76, 1.56, 8.51], [6.35, 8.51, 3.6], [7.92, 6.98, 5.88], [4.1, 9.15, 2.17], [10.21, 5.58, 3.46], [9.02, 9.75, 4.03], [10.71, 6.48, 0.15], [4.85, 5.68, 3.06], [2.33, 8.6, 6.86], [2.77, 0.67, 3.0], [3.69, 0.43, 8.02], [7.06, 7.5, 8.92], [2.11, 6.04, 3.26], [9.54, 4.99, 6.92], [6.53, 0.16, 8.78], [4.62, 5.54, 5.57], [0.83, 3.18, 7.5], [6.0, 9.4, 0.23], [1.74, 1.03, 5.56], [8.47, 4.86, 9.39], [7.43, 4.2, 4.9]], "Sn": [[1.73, 6.54, 10.31], [8.03, 0.73, 7.48], [2.41, 4.42, 7.98], [8.11, 6.16, 7.74], [1.45, 2.11, 3.7], [6.94, 8.34, 1.69], [0.36, 1.34, 6.99], [2.92, 4.69, 4.73], [9.48, 2.69, 1.24], [10.26, 9.89, 2.13], [2.61, 9.61, 8.58], [1.68, 3.39, 0.46], [9.39, 0.74, 4.52], [0.55, 7.2, 3.79], [10.49, 0.18, 9.94], [6.94, 3.46, 9.45], [6.28, 5.1, 1.7], [3.66, 7.08, 2.3], [9.36, 6.16, 1.68], [3.94, 1.53, 9.8], [6.86, 2.5, 3.97], [3.01, 9.78, 3.78], [7.15, 0.14, 10.78]]}}, "density": {"method": "The volume that VASP's r²SCAN+rVV10 gave after the learned potential's quench.", "known_error": "It was 4% from the measured density (root mean square) in 45 oxide glasses and dense films.", "g_per_cm3": 6.76}, "thermal_conductivity": {"method": "Calculated by the harmonic theory of Allen and Feldman, in r²SCAN+rVV10 without spin, by our plane-wave PAW DFT code. That relaxed the cell's atoms again at its volume, to 0.003 eV/Å, and found its force constants by perturbation theory, at 500 eV and Γ. They were interpolated to 4×4×4 wavevectors, with the long-ranged forces of the Born charges. A mode's diffusivity sums its couplings to the others by the heat flux, and we gave that sum's delta function a Gaussian's standard deviation of 1 meV, which is four spacings of the lower half of the modes. The modes have Bose–Einstein statistics, and the structure is frozen at every temperature. Anharmonicity, the long free paths of sound waves, any electrons' heat and a film's interfaces are left out.", "known_error": "It usually reads low, and it failed its check on films. For about 55 bulk oxide glasses at room temperature, it gave a median 0.8 of the measured value, and 0.65 to 1.1 for eight in ten. About a quarter of those were measured as diffusivities, which we multiplied by our own heat capacities. For 19 oxide and nitride films the median was 0.8 too, but that range was 0.5 to 1.6, and it predicted the changes between one laboratory's films no better than assuming none. In–Zn and In–Ga–Zn oxides read 0.45 to 0.75, and no oxide of Hf or Zr could be checked. Other temperatures are nearly unchecked, and the cold values can be much lower still, as Si₃N₄'s was at 100 K.", "at_300_k_w_per_m_k": 0.842, "along_x_y_and_z_at_300_k_w_per_m_k": [0.84, 0.836, 0.849], "by_temperature_w_per_m_k": {"100 K": 0.45, "150 K": 0.605, "200 K": 0.713, "250 K": 0.789, "300 K": 0.842, "400 K": 0.906, "500 K": 0.941, "600 K": 0.962}}, "dielectric_response": {"method": "Perturbation theory in r²SCAN+rVV10 by our DFT code, on a shifted 2×2×2 mesh, with the ions' part from the harmonic modes at Γ. One soft mode can dominate that part in a cell.", "known_error": "These weren't themselves checked against measurements. In 356 oxide cells both constants were a median 2% above those of a method in VASP, whose static constant erred by about 25% against measured oxides. That one was 1.6 to 1.8 times too high for five of nine films with much La or Zr, and only 0.4 to 0.6 of the four highest measured constants, those of Nb₂O₅, SrTa₂O₆, LaLuO₃ and a bismuth borate.", "electronic_dielectric_constant": 4.43, "static_dielectric_constant": 15.2, "mean_born_charges_e": {"Ga": 3.23, "In": 3.43, "O": -2.11, "Sn": 4.09}}, "notes_on_the_results": {"remarks": ["1 of the 6 melts showed Bragg peaks at first, and ended amorphous only when cooled again, faster."]}, "run_times": ["r²SCAN+rVV10 relaxation, perturbation theory with a field and Allen–Feldman sums in our DFT code (104 atoms): 807 s on 16 vCPUs (AMD EPYC)."]}